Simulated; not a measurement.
{"formula": "Tb3WO6(BO3)", "space_group": "P6_3", "property": "point defect", "of": {"defect": "B vacancy"}, "method": {"name": "HSE06 supercell at one k-point, with the atoms held where r²SCAN left them after a search in PBEsol, and corrected for its size", "program": "VASP 6.6.1, with our DFT code for the band gap and the permittivities, and pydefect 0.10.1 for the correction"}, "notes": ["Charges from +3 to −3 were calculated, in a supercell of 84 atoms whose images lie 10.0 Å apart. There, at one mean-value k-point, away from Γ, VASP relaxed 39 defect structures with PBEsol, and then, with r²SCAN, the best at each charge that the defect held. A relaxation stops, often at its first step in the second functional, once it is predicted to gain under 4 meV more in the first or 8 meV in the second, and that gain is counted. One that runs out of steps may have up to 50 meV left. The size correction (after Kumagai and Oba) uses a static permittivity of 14.2 to 15.8 by axis.", "At a charge of −1 or above, the vacancy's holes can bond the anions around it in many ways. So further starting structures brought those anions together, or moved one towards the empty site. The most promising new structures, if any, were also relaxed in r²SCAN, and count where it finds them clearly lower. A still lower one isn't ruled out. A real Tb ion may take a hole itself, and turn tetravalent, so a state or level that has holes on other atoms may not be real.", "Each charge's spin was chosen at a k-point that splits degenerate levels, and in PBEsol unless another came close there, so a higher one may be the true one. Only the nearest neighbours are listed, so longer bonds may be left out.", "The remaining notes are on the crystal's structure and ground state.", "Tb is calculated as trivalent, with its 4f electrons held in the core, so their moment and levels are left out. Its PAW file is pslibrary's, regenerated with an added f projector that was set by agreement with VASP.", "Tb's filled 4f level can really lie above the anions' bands, and narrow the gap greatly.", "The gap in r²SCAN is usually too narrow, unless a real 4f level lies inside it.", "The ground state's values with spin–orbit coupling are our DFT code's without it, plus the changes that VASP finds in r²SCAN, since our DFT code can't add it with our PAW files that hold 4f electrons in the core."], "caution": "Some of these results are doubtful; see the notes after them.", "structure": {"cell": {"a": 8.478, "c": 5.363}, "sites": [["Tb", "6c", 0.0833, 0.358, 0], ["W", "2b", "1/3", "2/3", 0.458], ["B", "2a", 0, 0, 0.3368], ["O", "6c", 0.0523, 0.181, 0.3462], ["O", "6c", 0.1337, 0.619, 0.2245], ["O", "6c", 0.1977, 0.7315, 0.6653]], "relaxed_in": "r²SCAN", "starting_structure": "a calculated one from the Materials Project"}, "values": {"host_band_gap_eV": 4.86, "stable_charges": [3, 2, 1, -1, -3], "transition_levels": [{"charges": "+3/+2", "above_valence_band_eV": 0.66, "below_conduction_band_eV": 4.2}, {"charges": "+2/+1", "above_valence_band_eV": 1.18, "below_conduction_band_eV": 3.68}, {"charges": "+1/-1", "above_valence_band_eV": 2.47, "below_conduction_band_eV": 2.39}, {"charges": "-1/-3", "above_valence_band_eV": 2.79, "below_conduction_band_eV": 2.07}]}, "ground_state": {"method": "r²SCAN", "program": "our DFT code", "energy_above_hull_meV_per_atom": 3, "magnetic_order_without_4f_moments": "none"}, "notes_on_the_results": {"notes": ["VASP then ran HSE06 on seven of the defect's structures and on the perfect cell, with the atoms held. Those are the states that were stable in r²SCAN or might become so, and the hybrid hasn't tested any other charge. The valence-band top is the perfect cell's highest level, moved by r²SCAN's step from its k-point to the true top, and the gap of 4.9 eV is HSE06's by our DFT code. These values leave out spin–orbit coupling, which narrows the ground state's gap by 0.06 eV. The 4f electrons of Tb are held in the core, so any band edge, level or trapping that they would bring is left out.", "As the Fermi level rises through the gap, the defect's charge goes from +3 to +2, then +1, then −1, then −3. (+3/+2) lies 0.66 eV above the valence-band top and 4.20 eV below the conduction-band bottom. (+2/+1) lies 1.18 eV above the valence-band top and 3.68 eV below the conduction-band bottom. (+1/−1) lies 2.47 eV above the valence-band top and 2.39 eV below the conduction-band bottom. It takes more than one electron at once (negative U), and there the charge 0 lies 0.44 eV higher. (−1/−3) lies 2.79 eV above the valence-band top and 2.07 eV below the conduction-band bottom. It takes more than one electron at once (negative U), and there the charge −2 lies 0.26 eV higher.", "Counting from the valence-band top, the study from r²SCAN's energies, in the same gap, has (+3/+2) at 0.82 eV; (+2/+1) at 1.20 eV; (+1/−1) at 2.34 eV; (−1/−3) at 2.71 eV.", "At a charge of −3, its 3 nearest O (at first 1.37 Å away) move about 0.3 Å outwards. At a charge of −1, its 3 nearest O (at first 1.37 Å away) move by up to 0.4 Å outwards and 0.3 Å inwards, and two O have formed a bond of 1.50 Å. At a charge of +1, one O atom nearby moves 1.1 Å, into the empty site, and then has 2 O at 1.45 Å. At a charge of +2, with one unpaired electron and 91% of the atoms' spin on three O, one O atom nearby moves 1.2 Å, into the empty site, and then has 2 O at 1.35 Å. At a charge of +3, with two unpaired electrons and 83% of the atoms' spin on three O, its 3 nearest O (at first 1.37 Å away) move by up to 0.6 Å outwards and 0.8 Å inwards, and 4 atoms have between them formed 2 O–O bonds of 1.28 to 1.41 Å.", "At a charge of +2, HSE06 leaves a force of 1.2 eV/Å, net of any in the perfect cell, on an atom, so that state might gain up to some tenths of an eV by relaxing.", "In the study in r²SCAN, the last hole at a charge of +3 is bound hardly more deeply, if at all, than one that traps itself in the perfect crystal, which gains 0.75 eV with its self-interaction avoided. So it may belong or pass to the host, and that charge may not be stable. In such a compound of W, HSE06's gap may be too wide as well as too narrow, and the levels' depths err with it."], "on_the_method": {"known_error": "This sort of defect wasn't checked systematically, but donors' levels deeper than 0.1 eV were 0.3 eV from measured ones on average, and anion vacancies' 0.5 eV."}}, "run_times": {"this_property": ["Our DFT code, r²SCAN single point (28 atoms, 45 k-points): 21 s on 4 vCPUs (AMD EPYC).", "Our DFT code, HSE06 single point with band energies (28 atoms, 36 k-points, bands at 2 k-points): 3.3 min on 16 vCPUs (Intel Xeon).", "Our DFT code, r²SCAN single point with band energies (28 atoms, 96 k-points, bands at 4 k-points): 22 s on 4 vCPUs (Intel Xeon).", "Our DFT code, r²SCAN DFPT Γ-point phonons, permittivity and Born charges with their ground state (28 atoms, 45 k-points): 39 min on 4 vCPUs (AMD EPYC 9R45).", "pydefect, finite-size charge corrections, 46 runs: 2 to 4 s each on 4 vCPUs, summing to 2.0 min.", "Its runs, timed or not, include those on the perfect crystal, and the semilocal search for the defect's structures."]}}